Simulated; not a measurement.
{"formula": "La3Ag2Sn", "space_group": "Cmmm", "property": "electric field gradients and quadrupole couplings", "method": {"name": "r²SCAN", "program": "dft", "known_error": "In our tests on 74 crystals, none a known magnet or with a U, 83 quadrupole couplings lay typically 10% from the measured ones, but small ones can be far off, and in four salts with nearly degenerate d orbitals Fe's Mössbauer splittings were mostly 1.6 to 3 times too large."}, "notes": ["The gradients are for atoms at rest. Vzz is the tensor's principal value of largest size. A coupling is the size of eQVzz/h, for the isotope's tabulated quadrupole moment Q (Stone, IAEA, INDC(NDS)-0833, 2021). A site's number counts its element's sites in the structure's order.", "Spin–orbit coupling is left out, which can move the gradients at and beside Sn. In our tests it moved some heavy elements' by next to nothing, and Bi's in Bi₂Se₃ by over half.", "The gradients are those of the magnetic state, whose order, uneven filling of the orbitals or slight distortion can give a site a gradient or an asymmetry that the structure's symmetry forbids. Where it makes a site's atoms differ, the largest is given. An NQR line leaves out the hyperfine field of that order, which would split it."], "caution": "Some of these results are doubtful; see the notes after them.", "values": {"sites": {"La1": {"Vzz_1e21_V_per_m2": 8.9, "asymmetry": 0.15, "Vzz_axis": "along b", "isotope": "139La", "quadrupole_coupling_size_MHz": 44.3, "highest_NQR_line_MHz": 9.48}, "La2": {"Vzz_1e21_V_per_m2": 4.44, "asymmetry": 0.46, "Vzz_axis": "along a", "isotope": "139La", "quadrupole_coupling_size_MHz": 22.1, "highest_NQR_line_MHz": 4.63}, "Ag": {"Vzz_1e21_V_per_m2": 1.96, "asymmetry": 0.54}, "Sn": {"Vzz_1e21_V_per_m2": 5.0, "asymmetry": 0.84}}}, "structure": {"cell": {"a": 5.294, "b": 15.944, "c": 4.119}, "sites": [["La", "2a", 0, 0, 0], ["La", "4i", 0, 0.333, 0], ["Ag", "4j", 0, 0.1713, 0.5], ["Sn", "2c", 0.5, 0, 0.5]], "relaxed_in": "r²SCAN", "starting_structure": "a calculated one from the Alexandria database"}, "ground_state": {"method": "r²SCAN", "program": "dft", "energy_above_hull_meV_per_atom": 72, "magnetic_order": "ferromagnetic", "kind_of_order_is_decided_in_this_method": false}, "notes_on_the_results": {"notes": ["At Ag and Sn, a coarser mesh of k-points may change the gradient by up to a quarter, or by 0.04 × 10²¹ V/m² where it is small.", "Where the asymmetry is near 1, Vzz's sign and axis say little.", "The remaining notes are on the crystal's structure and ground state.", "The magnetic order is undecided, since the lowest states are too close to rank with confidence. DFT often gives a metal weak moments that the real one lacks, so this one's may not be real."]}, "run_times": {"this_property": ["r²SCAN single point with electric field gradients, 2 runs (6 atoms, spin-polarised): 23 s (1,080 k-points) and 82 s (2,304 k-points) on 16 vCPUs (AMD EPYC)."]}}